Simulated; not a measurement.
{"formula": "La2Ir4SnSi3", "space_group": "P-4m2", "property": "Bader charges", "method": {"name": "r²SCAN, with Bader's analysis of the density", "program": "our DFT code", "known_error": "In our tests on over 100 crystals, our DFT code's and VASP's mean charges of an element differed by 0.01 e in the median, and by about 0.3 e at most, in perchlorates, where our DFT code's match a calculation with all the electrons."}, "notes": ["Sites are numbered by element in the order of the structure's list, and are given only where an element's atoms differ by 0.05 e or more.", "A Bader charge is not an oxidation state: in a salt it's usually smaller, and in an alloy it also counts how the atoms share the space.", "Our own script averages the atoms' charges, and gives any maximum of the density on a bond between two like atoms of a non-metal or metalloid to those atoms.", "Electrons between the atoms, as in an electride, count as an atom's unless the density has a maximum there.", "The values leave out spin–orbit coupling."], "values": {"mean_charges_e": {"La": 1.63, "Ir": -1.5, "Sn": 0.61, "Si": 0.71}, "charges_of_unlike_sites_e": {"Ir1": -1.3, "Ir2": -1.31, "Ir3": -1.69, "Si1": 0.3, "Si2": 0.91}, "mean_basin_volumes_Å3": {"La": 19.7, "Ir": 23.0, "Sn": 16.7, "Si": 12.5}}, "structure": {"cell": {"a": 4.25, "c": 10.271}, "sites": [["La", "2g", 0, 0.5, 0.2472], ["Ir", "1a", 0, 0, 0], ["Ir", "1b", 0.5, 0.5, 0], ["Ir", "2g", 0, 0.5, 0.6448], ["Sn", "1c", 0.5, 0.5, 0.5], ["Si", "1d", 0, 0, 0.5], ["Si", "2g", 0, 0.5, 0.8778]], "relaxed_in": "r²SCAN", "starting_structure": "a calculated one from the Alexandria database"}, "ground_state": {"method": "r²SCAN", "program": "our DFT code", "energy_above_hull_meV_per_atom": 58, "magnetic_order": "none"}, "run_times": {"this_property": ["Our DFT code, r²SCAN single point with Bader charges (10 atoms, 486 k-points): 56 s on 4 vCPUs (AMD EPYC)."]}}